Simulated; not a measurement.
{"reaction": "Si3H8 + NH3 → SiH(SiH3)2(NH2) + H2", "what": "Exchange of H in trisilane with NH3, in the gas", "ligands": {"SiH3": "silyl", "NH2": "amido"}, "about": "Each species is calculated as one uncharged molecule in vacuum, in its lowest form found, whatever its form in a real solid, liquid or vapour. Molecules are chosen to fill series, and some have never been made.", "series": ["Exchange of H in SiH2Z2 with NH3, in the gas", "Exchange of H in SiH2(SiH3)2 with a co-reactant, in the gas"], "method": {"program": "Our DFT code, in Gaussian basis sets, with all electrons and scalar relativity (X2C).", "structures": "Shapes, conformers and spins were searched with the learned potential OrbMol-v2. The lowest few of each spin were then relaxed in PBE0-D3(BJ), which also gave the harmonic vibrations. That used x2c-TZVPPall on C and H, and the energies' basis on other atoms.", "energies": "Single points on those structures, each with a search for lower electronic states, in x2c-TZVPPall (quadruple zeta from K on) with added diffuse functions, and with no counterpoise correction. Open shells are unrestricted, and so is a singlet where that lowers it. Each species has the spin that is lowest in ωB97M-V, which is the main method. ωB97M(2) is a double hybrid.", "CCSD(T)": "On restricted Hartree–Fock orbitals, in x2c-TZVPPall, plus MP2's change on going to x2c-QZVPPall with added diffuse functions. Hf to Hg instead have cc-pwCVTZ-PP and cc-pwCVQZ-PP, with core potentials. The valence is correlated, with any shells just under it, and the rest is frozen. It isn't extrapolated to a complete basis.", "ωB97M-V in PySCF": "A repeat in a second code, PySCF, on the same structures, in def2-TZVPPD, which has core potentials beyond Kr and otherwise no relativity.", "thermal_terms": "An ideal gas at 1 bar, of rigid rotors with PBE0-D3(BJ)'s unscaled harmonic vibrations. The entropy of modes under about 100 cm⁻¹ is damped by Grimme's formula. Only one conformer counts, so entropies and free energies of floppy molecules are rough. All the methods share these terms, and the spin–orbit shift.", "charges_and_bond_orders": "Intrinsic charges and spin populations come from our DFT code's own form of intrinsic atomic orbitals, and bond orders are Wiberg–Mayer indices in similar orbitals.", "spin_orbit_coupling": "Only degenerate radicals' first-order lowering is counted, from their PBE0 orbitals, or for a free atom from our DFT code's built-in PBE atom."}, "check_against_measurements": "On 30 measured exchange enthalpies (nearly all the mean, per ligand, of replacing all of a centre's halides, methyls or hydrides with HF or water), ωB97M-V is off by a mean of 5 kJ/mol (11%), and passes the marks that were set beforehand. Its changes between like molecules are 19% off, and 58 of the 58 clear ones have the right sign. The other methods' mean errors are PBE0-D3(BJ) 15% on 32, r²SCAN-D4 10% on 32, ωB97M(2) 9.7%, CCSD(T) 7.6%. Cases that the two ωB97M functionals were probably fitted to don't count for those.", "check_of_the_search": "Of 139 random reactions that were searched again, with 2.5 times the effort and other random starts, 0 of 263 species and 2 of 32 saddles came out over 4 kJ/mol lower. The largest fall in a barrier was 41 kJ/mol (13%). The reaction enthalpies moved by a mean of 0.1 kJ/mol (0.04%). That leaves out 1 whose repeat hadn't ended.", "products_less_reactants": {"enthalpy_at_298_K_kJ_per_mol": {"ωB97M-V": -22.1, "PBE0-D3(BJ)": -17.5, "r²SCAN-D4": -22.9, "ωB97M(2)": -20.9, "CCSD(T)": -21.8, "ωB97M-V in PySCF": -22.8}, "agreement": "The 6 values agree on its sign. They span 5 kJ/mol, or 24% of ωB97M-V's.", "its_parts_kJ_per_mol": {"ωB97M-V electronic energy": -9.2, "spin–orbit shift": 0.0, "PBE0-D3(BJ) zero-point energy": -16.2, "heating to 298 K": 3.3}, "PBE0-D3(BJ)_entropy_at_298_K_J_per_mol_K": -21, "ωB97M-V_Gibbs_energy_at_1_bar_kJ_per_mol": {"298 K": -16, "500 K": -12, "700 K": -10}, "D3(BJ)_dispersion's_part_of_PBE0's_value_kJ_per_mol": -4.7}, "barrier": {"path": "One step, in the reactant's spin, in which one molecule of the co-reactant binds to the centre, and passes a hydrogen to the leaving ligand's donor atom. No other mechanism was searched, and one may be faster. Any complex of the two reactants isn't calculated here. Where a Lewis acid meets a base such as NH3 or H2O, the barrier from their complex can be higher by 100 kJ/mol or more.", "search": "It's the lowest found in 16 tries with the learned potential OrbMol-v2, refined in PBE0-D3(BJ). Only the potential's own saddle, which lies close by, was followed downhill to both sides.", "check_against_measurements": "This kind of step is unchecked, as the check had no such case. A check on 9 measured activation energies (of β-hydride elimination from alkyls of B, Al and Ga, and of the decay of SiH4, Si2H6 and GeH4) missed its marks, as only 5 gave a saddle in PBE0. With ωB97M-V added for such saddles, 9 of the same cases give one, and ωB97M-V is off by a mean of 10 kJ/mol (6.3%), and most on Si2H6, whose saddle lies under its products. Its changes between like molecules are 83% off, and too few are clear for a verdict.", "from_the_separate_reactants_to_the_saddle_without_tunnelling": {"enthalpy_at_298_K_kJ_per_mol": {"ωB97M-V": 151.6, "PBE0-D3(BJ)": 137.5, "r²SCAN-D4": 139.5, "ωB97M(2)": 159.5, "CCSD(T)": 162.5, "ωB97M-V in PySCF": 151.2}, "agreement": "The 6 values agree on its sign. They span 25 kJ/mol, or 17% of ωB97M-V's.", "its_parts_kJ_per_mol": {"ωB97M-V electronic energy": 161.5, "spin–orbit shift": 0.0, "PBE0-D3(BJ) zero-point energy": -4.0, "heating to 298 K": -5.9}, "PBE0-D3(BJ)_entropy_at_298_K_J_per_mol_K": -156, "ωB97M-V_Gibbs_energy_at_1_bar_kJ_per_mol": {"298 K": 198, "500 K": 229, "700 K": 260}, "D3(BJ)_dispersion's_part_of_PBE0's_value_kJ_per_mol": -12.4}, "saddle_in_PBE0-D3(BJ)": {"imaginary_wavenumber_cm⁻¹": 1122, "breaking": [{"bond": "N–H", "length_Å": 1.165, "order": 0.55}, {"bond": "Si–H", "length_Å": 2.067, "order": 0.21}], "forming": [{"bond": "H–H", "length_Å": 1.221, "order": 0.28}, {"bond": "Si–N", "length_Å": 1.873, "order": 0.64}], "moving_hydrogen's_intrinsic_charge_e": 0.27, "centre's_intrinsic_charge_e": 0.41, "atoms_Å": "Si 0.000 0.000 0.000; H -0.897 0.893 0.825; H 1.075 -1.581 -0.786; Si 2.226 0.624 0.146; H 2.433 2.011 0.659; H 2.905 -0.298 1.099; H 2.846 0.510 -1.196; Si -0.798 -0.289 -2.155; H -1.468 -1.618 -2.228; H 0.343 -0.246 -3.100; H -1.808 0.731 -2.568; N -0.276 -1.569 0.986; H 0.459 -1.989 0.186; H 0.070 -1.568 1.938; H -1.213 -1.956 0.962"}}, "rates": {"method": "Transition-state theory for this one path, with no tunnelling or recrossing, for a free precursor molecule in 100 Pa of the co-reactant. It's capped where the step or its reverse would outrun the collisions of hard spheres 5 Å across. Where the two bind by over about 90 kJ/mol, most of the precursor can be held as their complex, and reacts more slowly than this. It's the forward rate alone, in the high-pressure limit, so a small molecule at a reactor's pressure can be far slower, and a surface far faster. The rates aren't checked against measurements, and an error of 10 kJ/mol changes one 8-fold at 300 °C. The methods share their entropies, whose error can be tenfold too, and isn't in the spread.", "200 °C": {"log10_of_the_rate_per_s": {"ωB97M-V": -14.9, "PBE0-D3(BJ)": -13.3, "r²SCAN-D4": -13.5, "ωB97M(2)": -15.7, "CCSD(T)": -16.1}, "spread_across_methods_in_powers_of_ten": 2.8, "in_ωB97M-V": {"set_by": "the saddle", "ΔH_kJ_per_mol": 152, "log10_of_the_prefactor_of_exp(−ΔH/RT)_per_s": 1.9}}, "300 °C": {"log10_of_the_rate_per_s": {"ωB97M-V": -11.8, "PBE0-D3(BJ)": -10.5, "r²SCAN-D4": -10.7, "ωB97M(2)": -12.6, "CCSD(T)": -12.8}, "spread_across_methods_in_powers_of_ten": 2.3, "in_ωB97M-V": {"set_by": "the saddle", "ΔH_kJ_per_mol": 152, "log10_of_the_prefactor_of_exp(−ΔH/RT)_per_s": 2.0}}, "400 °C": {"log10_of_the_rate_per_s": {"ωB97M-V": -9.7, "PBE0-D3(BJ)": -8.6, "r²SCAN-D4": -8.7, "ωB97M(2)": -10.3, "CCSD(T)": -10.5}, "spread_across_methods_in_powers_of_ten": 1.9, "in_ωB97M-V": {"set_by": "the saddle", "ΔH_kJ_per_mol": 153, "log10_of_the_prefactor_of_exp(−ΔH/RT)_per_s": 2.2}}}, "species": [{"species": "Si3H8", "name": "trisilane", "formula": "H8Si3", "spin": "singlet", "starts_relaxed": {"by the learned potential": 16, "by DFT, until clearly higher": 1}, "in_PBE0-D3(BJ)": {"bonds_to_the_centre": [{"ligand": "H", "count": 2, "distances_Å": {"Si–H": 1.489}, "bond_order": 0.97, "relaxed_force_constant_N_per_m": 275, "ligand's_intrinsic_charge_e": -0.09}, {"ligand": "SiH3", "count": 2, "distances_Å": {"Si–Si": 2.338}, "bond_order": 1.0, "relaxed_force_constant_N_per_m": 167, "ligand's_intrinsic_charge_e": 0.01}], "angles_degrees": {"H–Si–H": [108], "H–Si–Si": [110], "Si–Si–Si": [110]}, "centre's_charge_e": {"intrinsic": 0.15}, "dipole_moment_D": 0.09, "highest_filled_level_eV": -8.02, "orbital_gap_eV": 7.62, "zero_point_energy_kJ_per_mol": 173.0, "entropy_at_298_K_J_per_mol_K": 343, "strongest_harmonic_infrared_bands_[cm⁻¹,km/mol]": [[705, 263], [865, 288], [878, 174], [941, 164], [2220, 412]], "atoms_Å": "Si 0.000 0.000 0.000; H -1.119 0.179 0.966; H 0.279 -1.458 -0.119; Si 1.903 1.103 0.793; H 1.623 2.557 0.923; H 2.318 0.576 2.120; H 3.026 0.922 -0.165; Si -0.622 0.854 -2.085; H -1.834 0.170 -2.609; H 0.488 0.667 -3.057; H -0.907 2.308 -1.968"}}, {"species": "NH3", "name": "ammonia", "formula": "H3N", "smiles": "N", "spin": "singlet"}, {"species": "SiH(SiH3)2(NH2)", "name": "aminobis(silyl)silane", "formula": "H9NSi3", "spin": "singlet", "starts_relaxed": {"by the learned potential": 24, "by DFT, until clearly higher": 2}, "in_PBE0-D3(BJ)": {"bonds_to_the_centre": [{"ligand": "H", "count": 1, "distances_Å": {"Si–H": 1.5}, "bond_order": 0.88, "relaxed_force_constant_N_per_m": 258, "ligand's_intrinsic_charge_e": -0.15}, {"ligand": "SiH3", "count": 2, "distances_Å": {"Si–Si": 2.339}, "bond_order": 0.97, "relaxed_force_constant_N_per_m": 166, "ligand's_intrinsic_charge_e": -0.02}, {"ligand": "NH2", "count": 1, "distances_Å": {"Si–N": 1.729}, "bond_order": 0.92, "relaxed_force_constant_N_per_m": 362, "ligand's_intrinsic_charge_e": -0.35}], "angles_degrees": {"H–Si–N": [115], "H–Si–Si": [107], "N–Si–Si": [108], "Si–Si–Si": [110]}, "centre's_charge_e": {"intrinsic": 0.53}, "dipole_moment_D": 1.46, "highest_filled_level_eV": -7.4, "orbital_gap_eV": 6.7, "zero_point_energy_kJ_per_mol": 221.1, "entropy_at_298_K_J_per_mol_K": 384, "strongest_harmonic_infrared_bands_[cm⁻¹,km/mol]": [[390, 157], [715, 161], [835, 447], [2193, 178], [2218, 175]], "atoms_Å": "Si 0.000 0.000 0.000; H -1.182 -0.581 -0.717; Si 1.658 0.392 -1.603; H 2.759 1.217 -1.040; H 1.073 1.107 -2.769; H 2.240 -0.892 -2.087; Si -0.695 2.018 0.958; H -1.423 2.831 -0.053; H -1.612 1.770 2.106; H 0.468 2.801 1.453; N 0.666 -0.998 1.246; H 1.172 -1.833 1.000; H 0.157 -1.133 2.104"}}, {"species": "H2", "name": "hydrogen", "formula": "H2", "smiles": "[H][H]", "spin": "singlet"}], "run_times": ["search over shapes, conformers and spins, with the learned potential OrbMol-v2, 4 runs (2 to 13 atoms): 10 to 28 s each on 4 vCPUs (AMD EPYC).", "PBE0-D3(BJ) relaxations and vibrations, in our DFT code, 4 runs (2 to 13 atoms): 3 to 102 s each on 4 vCPUs (AMD EPYC).", "single points in four functionals, with PBE0's charges and bond orders, in our DFT code, 5 runs (2 to 15 atoms): 10 to 85 s each on 4 vCPUs (AMD EPYC).", "CCSD(T) in a triple-zeta basis, and MP2 in a quadruple-zeta one, in our DFT code (11 atoms): 22 s on 8 vCPUs (AMD EPYC).", "CCSD(T) in a triple-zeta basis, and MP2 in a quadruple-zeta one, in our DFT code, 2 runs (2 to 4 atoms): 3 s each on 4 vCPUs (AMD EPYC).", "CCSD(T) in a triple-zeta basis, and MP2 in a quadruple-zeta one, in our DFT code, 2 runs (13 to 15 atoms): 24 to 39 s each on 16 vCPUs (AMD EPYC).", "search for the saddle point, with the learned potential OrbMol-v2 (15 atoms): 145 s on 4 vCPUs (AMD EPYC).", "PBE0-D3(BJ) saddle search and vibrations, in our DFT code (15 atoms): 74 s on 4 vCPUs (AMD EPYC)."]}